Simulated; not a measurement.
{"formula": "Pb4FeSb6S14", "space_group": "P2_1/c", "property": "the electronic and static permittivities, Born charges and optical vibrations at Γ", "method": {"name": "the dielectric response, starting from the crystal as relaxed in revPBE", "program": "our DFT code", "in_general": "Perturbation theory gives the electronic permittivity and, except in most magnets, the Born charges. Where it can't take the ground state's functional, another stands in. Harmonic vibrations give the ions' part. Against measurements, r²SCAN's electronic permittivity was typically 5% off (HSE06's 2%), at worst 31% high or 66% low, and the top frequency 3%. Across 120 crystals, r²SCAN's static permittivity was typically 4% off below 20, and 21% above. Our DFT code gives the electrons' response and force constants. A repeat uses VASP. Our own scripts take slopes where runs give only forces or Berry phases, impose symmetry and sum rules, find the modes, and apply Gonze and Lee's formulas."}, "values": {"electronic_permittivity": null, "static_permittivity": null, "refractive_index": null, "birefringence": null, "lowest_optical_vibration_at_Γ_in_cm⁻¹": null, "highest_vibration_at_Γ_without_the_longitudinal_shift_in_cm⁻¹": null, "highest_vibration_at_Γ_with_the_longitudinal_shift_in_cm⁻¹": null}, "structure": {"cell": {"a": 4.082, "b": 20.72, "c": 16.687, "beta": 92.5}, "sites": [["Pb", "4e", 0.0487, 0.1374, 0.1751], ["Pb", "4e", 0.0768, 0.2485, 0.4139], ["Fe", "2a", 0, 0, 0], ["Sb", "4e", 0.3692, 0.669, 0.8934], ["Sb", "4e", 0.3685, 0.5723, 0.1213], ["Sb", "4e", 0.4064, 0.0448, 0.8218], ["S", "4e", 0.0175, 0.5918, 0.5888], ["S", "4e", 0.0369, 0.0226, 0.2743], ["S", "4e", 0.078, 0.1198, 0.475], ["S", "4e", 0.1236, 0.2014, 0.6955], ["S", "4e", 0.4029, 0.728, 0.4679], ["S", "4e", 0.4338, 0.6717, 0.2013], ["S", "4e", 0.4753, 0.5482, 0.4131]], "relaxed_in": "revPBE", "starting_structure": "a measured one from the Crystallography Open Database"}, "notes_on_the_results": {"notes": ["Permittivity: no result. This cell's response would need more memory than we allow."]}, "run_times": {"this_calculation": ["Our DFT code, revPBE DFPT Γ-point phonons, permittivity and Born charges with their ground state, out of memory (50 atoms, 40 k-points, spin-polarised): 7.1 min on 16 vCPUs (AMD EPYC)."]}}